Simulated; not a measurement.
{"formula": "C2H6NI2", "space_group": "P-1", "property": "refractive index and optical absorption", "method": {"name": "r²SCAN+rVV10 by independent particles, moved to HSE06's gap, without excitons, local fields, phonons or spin–orbit coupling", "program": "dft", "known_error": "In our tests on three crystals of molecules or rare-gas atoms the refractive index was 6 to 9% too high, partly because their relaxed cells are denser than the measured ones."}, "notes": ["Local fields, which are strong in a molecule or a molecular ion, would lower the index most along its bonds, and can halve the birefringence. If p, d or f levels of I form a band edge, spin–orbit coupling mixes them, which can brighten a weak or forbidden transition, though not one that parity forbids, and can shrink the spread between polarisations.", "The onsets rest on HSE06's gap, which is too narrow in such crystals, and leave out excitons, which lower a real edge and so take back much of that error, or reverse it. In our two tests, that gap lay 0.3 and 0.4 eV above the measured edge of absorption.", "Coordinates of k are in the reciprocal axes of the conventional cell.", "The remaining notes are on the crystal's structure and ground state.", "With spin–orbit coupling a gap in r²SCAN+rVV10 is usually too narrow, so it needn't be nearer the real one than the gap without."], "caution": "Some of these results are doubtful; see the notes after them.", "values": {"refractive_index_at_long_wavelengths": 2.16, "electronic_permittivity": 4.68, "refractive_index_at_589_nm": 2.49, "refractive_index_at_589_nm_by_polarisation": {"at 54° from b": 1.8, "at 32° from c": 1.82, "at 43° from a": 3.47}, "birefringence_at_long_wavelengths": 1.021, "birefringence_at_589_nm": 1.679, "abbe_number": null, "onset_of_direct_absorption_at_1_per_μm_eV": 2.63, "onset_above_band_gap_eV": 0.1, "onset_of_direct_absorption_at_10_per_μm_eV": 2.91, "direct_absorption_at_589_nm_per_μm": 0, "efficiency_of_an_ideal_solar_cell_0.5_μm_thick_by_direct_absorption_percent": 9.5}, "structure": {"cell": {"a": 6.517, "b": 7.391, "c": 8.082, "alpha": 63.67, "beta": 66.5, "gamma": 69.41}, "sites": [["C", "2i", 0.1076, 0.3259, 0.1357], ["C", "2i", 0.1141, 0.5344, 0.7967], ["H", "2i", 0.0044, 0.2574, 0.9573], ["H", "2i", 0.1147, 0.1686, 0.239], ["H", "2i", 0.1224, 0.5244, 0.6635], ["H", "2i", 0.256, 0.3782, 0.1155], ["H", "2i", 0.2638, 0.588, 0.7719], ["H", "2i", 0.2857, 0.2305, 0.9021], ["N", "2i", 0.1291, 0.3224, 0.9462], ["I", "2i", 0.2725, 0.755, 0.1958], ["I", "2i", 0.27, 0.0764, 0.5896]], "relaxed_in": "r²SCAN+rVV10", "starting_structure": "a measured one from the Crystallography Open Database"}, "ground_state": {"method": "r²SCAN+rVV10", "program": "dft", "energy_above_hull_meV_per_atom": 91, "magnetic_order": "none"}, "notes_on_the_results": {"notes": ["Every transition is moved up by 0.60 eV, which makes the least direct gap 2.61 eV, as in HSE06. The band gap in HSE06 is 2.53 eV, and without phonons nothing is absorbed between the two.", "The transition across r²SCAN+rVV10's least direct gap, at the zone-boundary point k = (0.5, 0.5, 0.5), is weak: its Kane energy 2|p|²/m is 0.13 eV, as a mean over polarisations. The first transition at that point whose mean Kane energy is 1 eV or more lies 0.56 eV higher.", "Some polarisation reaches 1 per μm at 2.61 eV, but from 4.83 to 5.74 eV none does, and only at 6.00 eV do they all. The first polarisation lies at 41° from a and the last nearly perpendicular to the bc plane, 12° apart. In between, the strongest absorption falls back to 0.00 per μm, at 5.26 eV.", "Up to 10 eV, the mean ε₂, smoothed by 0.1 eV, has peaks of 21 at 3.1 eV and 4.3 at 8.4 eV.", "The mean index rises by 0.5178 from 656 to 486 nm, for an Abbe number of 2.9, which doesn't count, since the crystal absorbs at or near those wavelengths.", "Sunlight (AM1.5G) offers 5.8 mA/cm² above the band gap of 2.53 eV, of which a film 500 nm thick on a mirror, with no reflection at its front, absorbs 4.6 by direct transitions. With only the radiative loss of a perfect absorber with that gap, a film's efficiency would be 9.5%.", "Spin–orbit coupling, which is left out, narrows the least direct gap by 0.15 eV, and may move the onsets by as much.", "A weaker band lies below the main absorption, and the onset at 1 per μm may be either's.", "The remaining notes are on the crystal's structure and ground state.", "In our tests on crystals of molecules, so narrow a gap in r²SCAN+rVV10 was typically 25 to 40% narrower than HSE06's, which may itself be too narrow."]}, "run_times": {"this_property": ["HSE06 single point with band energies (22 atoms, 36 k-points, bands at 7 k-points): 24 s on 16 vCPUs (AMD EPYC).", "r²SCAN+rVV10 single point with independent-particle optics (22 atoms, 64 k-points, 120 bands, k·p interpolation between the k-points): 24 s on 16 vCPUs (AMD EPYC).", "r²SCAN+rVV10 single point with independent-particle optics (22 atoms, 64 k-points, 1 k-point for the optics, 32 empty bands): 20 s on 16 vCPUs (AMD EPYC).", "Together these used 18 vCPU-minutes."]}}